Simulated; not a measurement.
{"formula": "SrLa(AsO4)2", "space_group": "I-4", "property": "relaxed structure and formation energy", "method": {"name": "r²SCAN", "program": "dft", "known_error": "On oxides and halides in our tests, it missed measured formation enthalpies by 0.07 eV per atom and volumes by 1% on average. Its competing phases and elements may have used any of our builds. Put on one zero, their energies agreed within 0.13 meV per atom in nine of ten, but about one magnetic run in fifty ended in another state."}, "notes": ["A learned potential took the relaxation's first steps, and DFT finished it. No distortion of lower symmetry was looked for, except any that an order of spins or orbitals brings, so the crystal may be unstable against one.", "The hull is built from a list of measured and predicted phases of these elements, in the same method. Most of those were relaxed by a learned potential and then loosely by DFT, which in a few left the potential's cell as it was.", "The states at the Fermi level are averaged over about 0.1 eV.", "A label such as As1 counts that element's sites, in the structure's order.", "Our list of phases has no other structure of this formula, so none was compared.", "r²SCAN can give a metal moments that are too large, or that the real one lacks, and can choose the wrong order."], "caution": "Some of these results are doubtful; see the notes after them.", "values": {"formation_energy_eV_per_atom": -2.247, "energy_above_hull_meV_per_atom": 103, "cohesive_energy_eV_per_atom": 5.1, "band_gap_eV": 0.0, "states_at_fermi_level_per_eV_per_atom": 0.63, "unenhanced_sommerfeld_coefficient_mJ_per_K2_per_mol_of_atoms": 1.48, "density_g_per_cm3": 5.13, "volume_Å3_per_atom": 13.61, "magnetic_order": "ferromagnetic", "kind_of_order_is_decided_in_this_method": true, "net_moment_μB_per_formula_unit": 1.0, "dimensions_of_bonding": 3, "is_polar": false, "nearest_neighbours_Å": {"As–O": 1.69, "La–O": 2.52, "Sr–O": 2.57}, "neighbours": {"Sr": "8 O (4 at 2.57 and 4 at 2.58 Å) [SrO₈ triangular dodecahedron]", "La": "8 O (4 at 2.52 and 4 at 2.54 Å) [LaO₈ triangular dodecahedron]", "As1": "4 O at 1.69 Å [AsO₄ tetrahedron]", "As2": "4 O at 1.69 Å [AsO₄ tetrahedron, angles 106 to 117°]", "O1": "1 As at 1.69 Å, 1 La at 2.54 Å and 1 Sr at 2.57 Å", "O2": "1 As at 1.69 Å, 1 La at 2.52 Å and 1 Sr at 2.58 Å"}, "shortest_distances_of_other_pairs_Å": {"Sr–La": 3.98}, "lowest_mixture_of_other_formulas": [{"formula": "LaAsO4", "space_group": "P2_1/c", "share_of_atoms": 0.5, "formation_energy_eV_per_atom": -2.608, "structure_is_from": "the Materials Project"}, {"formula": "Sr3(AsO4)2", "space_group": "R-3m", "share_of_atoms": 0.271, "formation_energy_eV_per_atom": -2.519, "structure_is_from": "the Materials Project"}, {"formula": "SrAs2O6", "space_group": "P6_3/mcm", "share_of_atoms": 0.188, "formation_energy_eV_per_atom": -1.934, "structure_is_from": "the Materials Project"}, {"formula": "O2", "space_group": "C2/m", "share_of_atoms": 0.042, "formation_energy_eV_per_atom": -0.028, "structure_is_from": "the Materials Project"}], "energy_above_that_mixture_meV_per_atom": 103}, "structure": {"cell": {"a": 5.218, "c": 11.997}, "sites": [["Sr", "2a", 0, 0, 0], ["La", "2c", 0, 0.5, 0.25], ["As", "2b", 0, 0, 0.5], ["As", "2d", 0, 0.5, 0.75], ["O", "8g", 0.1192, 0.2433, 0.4222], ["O", "8g", 0.1276, 0.7446, 0.8242]], "relaxed_in": "r²SCAN", "before_relaxation": {"source": "a calculated one from the Alexandria database", "space_group": "I-4", "cell": {"a": 5.279, "c": 12.111}, "sites": [["Sr", "2a", 0, 0, 0], ["La", "2c", 0, 0.5, 0.25], ["As", "2b", 0, 0, 0.5], ["As", "2d", 0, 0.5, 0.75], ["O", "8g", 0.121, 0.2452, 0.4217], ["O", "8g", 0.1323, 0.746, 0.8241]]}}, "notes_on_the_results": {"notes": ["Through its 8 O, Sr shares edges with 4 La, and corners with 8 As. Through its 8 O, La shares edges with 4 Sr, and corners with 8 As. Through its 4 O, each As shares corners with 4 Sr and 4 La.", "The formation energy is relative to fcc Sr (ferromagnetic in r²SCAN, unlike the real metal; the moments lower that metal by about 8 meV per Sr atom), double hcp La, black As (not its usual form) and O₂ molecules.", "Its Fermi level lies about 0.1 eV below a gap of about 4.8 eV, with 1 hole between them for every 12 atoms. The crystal's carriers and moments are those of holes in its anions' p bands. A functional without exact exchange spreads such holes too far, and so can a hybrid on the same symmetric structure. A real crystal would probably trap them, on single anions or in bonds between two, and not be a magnetic metal."]}, "run_times": {"relaxation_and_ground_state": ["The learned potential PET-MAD, first guess at the structure, which DFT may not use (12 atoms): 14 s on 4 vCPUs (Intel Xeon).", "r²SCAN single point, 5 runs (12 atoms): from 22 s (200 k-points, light settings) to 47 s (200 k-points, spin-polarised, light settings) on 4 vCPUs (Intel Xeon), summing to 2.7 min.", "r²SCAN single point, 6 runs (12 atoms): from 16 s (600 k-points) to 45 s (200 k-points, spin-polarised, light settings) on 16 vCPUs (Intel Xeon), summing to 3.0 min.", "r²SCAN relaxation (12 atoms, 245 k-points, spin-polarised, 5 steps): 31 s on 16 vCPUs (Intel Xeon).", "r²SCAN single point with band energies, 2 runs (12 atoms, 600 k-points, spin-polarised): 22 s (bands at 13 k-points) and 86 s (bands at 231 k-points) on 16 vCPUs (Intel Xeon).", "Together these used 97 vCPU-minutes."]}}